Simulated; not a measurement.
{"formula": "NbSeS", "space_group": "R3m", "property": "one free layer's structure and bands, and the energy to peel it off the crystal", "method": {"name": "r²SCAN+rVV10, with HSE06 for the gap that is marked so", "program": "dft", "known_error": "Layers with moments or a Hubbard U are all but untested against measurement, and in our tests of r²SCAN+rVV10 on others its exfoliation energies lay within the wide scatter of measurements for three crystals and 35% under the one measurement for a fourth, the gaps of 11 monolayers were on average a fifth narrower than tunnelling spectra give on a substrate (which itself narrows them), and the ionisation energies of three dichalcogenides were within 0.15 eV of the usual values on a substrate, so that with the narrow gaps their affinities came out 0.4 to 0.6 eV too large, while wide-gap BN's ionisation energy was 1.5 eV too small. Those tests were all without HSE06."}, "notes": ["A layer's two faces differ, and the crystal's layers all point one way, so the free layer's energy includes that of the field across it, which the crystal lacks.", "The gap is called direct or indirect in the zone of the layer's magnetic cell.", "X lies along the layer's a, and Y along its b.", "Here k is in the reciprocal vectors of the layer's cell.", "The layer is polar, so its ionisation energies and affinities are for its lower face and then its upper one, by the heights in its structure.", "The layer's values leave out spin–orbit coupling.", "The free layer keeps the order of spins that it has within the crystal, and no other was tried.", "The crystal's spins or orbitals distort it. The bulk structure given here averages that out, but the layer keeps it, and its strain and contacts are counted from the distorted crystal.", "The shortest contact between the crystal's layers is Se–S.", "The layer was relaxed with about 14 Å of vacuum between its images, keeping its symmetry, and wasn't tested for distortions or unstable vibrations. Its cell is converged to about 0.3% by its stress, with any steps made between relaxations in fixed cells.", "The space group and the ground state are the bulk crystal's, as are the sizes of the errors in the later notes, though their warnings about the method hold for the layer too.", "The remaining notes are on the crystal's structure and ground state.", "r²SCAN+rVV10 can choose the wrong magnetic order, or give one to a crystal that really has none."], "caution": "Some of these results are doubtful; see the notes after them.", "structure": {"free_layer": {"layer_group_in_its_standard_setting": "pm11", "cell": {"a": 3.402, "b": 11.797, "gamma": 90.0}, "columns": ["element", "x", "y", "height_Å", "moment_within_its_sphere_μB"], "atoms": [["Nb", 0.5, 0.2907, 0.102, 0.47], ["Nb", 0.5, 0.7907, 0.102, -0.47], ["Nb", 0.0, 0.042, 0.108, 0.14], ["Nb", 0.0, 0.542, 0.108, -0.14], ["Se", 0.0, 0.2076, -1.619, -0.03], ["Se", 0.0, 0.7076, -1.619, 0.03], ["Se", 0.5, 0.458, -1.608, 0.0], ["Se", 0.5, 0.958, -1.608, 0.0], ["S", 0.5, 0.4567, 1.603, 0.01], ["S", 0.5, 0.9567, 1.603, -0.01], ["S", 0.0, 0.2071, 1.619, 0.01], ["S", 0.0, 0.7071, 1.619, -0.01]], "relaxed_in": "r²SCAN+rVV10"}, "bulk_crystal": {"cell": {"a": 3.404, "c": 18.809}, "sites": [["Nb", "3a", 0, 0, 0], ["Se", "3a", 0, 0, 0.4247], ["S", "3a", 0, 0, 0.2534]], "relaxed_in": "r²SCAN+rVV10", "starting_structure": "a calculated one from the Open Quantum Materials Database"}}, "values": {"exfoliation_energy_meV_per_Å2": 23.2, "exfoliation_energy_meV_per_atom": 77, "layer_band_gap_eV": 0.31, "layer_gap_is_direct": null, "layer_least_direct_gap_eV": 0.41, "layer_least_direct_gap_at": "Γ", "layer_band_gap_hse06_eV": 0.72, "layer_ionisation_energy_eV": [5.92, 6.17], "layer_electron_affinity_eV": [5.6, 5.86], "layer_step_in_vacuum_level_eV": 0.25, "layer_magnetic_order": "antiferromagnetic", "layer_thickness_between_outermost_nuclei_Å": 3.24, "layer_strain_when_freed_percent": 0.0, "layer_spacing_in_the_crystal_Å": 6.27, "shortest_contact_between_layers_Å": 3.62}, "ground_state": {"method": "r²SCAN+rVV10", "program": "dft", "energy_above_hull_meV_per_atom": 9, "magnetic_order": "antiferromagnetic"}, "notes_on_the_results": {"notes": ["The layer's gap comes out indirect, with its valence top at a point near k = (0.11, 0.33) and its conduction bottom at a point 0.8 of the way from Γ to X, but by under 0.1 eV, too little for the method to settle.", "In HSE06, by the DFT code, at the same positions and without spin–orbit coupling or a dipole correction, the layer's gap is 0.72 eV. The crystal's gap in HSE06 is 0.61 eV.", "The cell given is the layer's magnetic one, with 2 times the area of its chemical cell.", "The remaining notes are on the crystal's structure and ground state.", "In its magnetic order, a distortion shifts atoms by up to 0.01 Å, which is averaged out in the structure that is given.", "Calculated moments can open a gap as narrow as this crystal's in one that is really a metal, as r²SCAN's do in TaSe₂, though a real gap may also be wider."]}, "run_times": {"this_property": ["r²SCAN+rVV10 single point, 7 runs (12 atoms, spin-polarised): from 12 s (27 k-points, cell with vacuum) to 25 s (162 k-points) on 16 vCPUs (AMD EPYC), summing to 2.2 min.", "r²SCAN+rVV10 relaxation in a fixed cell, 3 runs (12 atoms, 27 k-points, spin-polarised, cell with vacuum): from 16 s to 17 s (both of those: 4 steps) on 16 vCPUs (AMD EPYC), summing to 49 s.", "r²SCAN+rVV10 single point with band energies, 2 runs (12 atoms, 27 k-points, spin-polarised, cell with vacuum): 48 s (bands at 83 k-points) and 56 s (bands at 60 k-points) on 16 vCPUs (AMD EPYC).", "HSE06 single point with band energies (12 atoms, 10 k-points, bands at 6 k-points, spin-polarised, cell with vacuum): 68 s on 32 vCPUs (AMD EPYC).", "HSE06 single point with band energies, 2 runs (12 atoms, 36 k-points, spin-polarised): 54 s (bands at 5 k-points) and 93 s (bands at 6 k-points) on 16 vCPUs (AMD EPYC).", "PBEsol+U single point, 2 runs (12 atoms, spin-polarised): 10 s (15 k-points) and 15 s (6 k-points, cell with vacuum) on 4 vCPUs (AMD EPYC).", "HSE06 single point (12 atoms, 10 k-points, spin-polarised, cell with vacuum): 3.9 min on 32 vCPUs (AMD EPYC).", "HSE06 single point (12 atoms, 36 k-points, spin-polarised): 3.4 min on 16 vCPUs (AMD EPYC).", "Together these used 5.6 vCPU-hours."]}}